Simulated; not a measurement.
{"formula": "CaBiVO5", "space_group": "P-1", "property": "refractive index and optical absorption", "method": {"name": "r²SCAN by independent particles, moved to HSE06's gap, without excitons, local fields, phonons or spin–orbit coupling", "program": "dft", "known_error": "In our tests on 54 crystals with direct gaps over 1.2 eV, it missed the refractive index measured below the gap by 3% on average, while Abbe numbers were about a quarter too high, and absorption near the edge was often only half the measured."}, "notes": ["If p, d or f levels of Bi form a band edge, spin–orbit coupling mixes them, which can brighten a weak or forbidden transition, though not one that parity forbids, and can shrink the spread between polarisations.", "The onsets share the error of HSE06's gap. In our tests on 35 oxides of early transition metals to which it gave over 4 eV, HSE06's gap was always wider than the measured one, mostly an edge of absorption, by 1.0 eV on average.", "Coordinates of k are in the reciprocal axes of the conventional cell."], "caution": "Some of these results are doubtful; see the notes after them.", "values": {"refractive_index_at_long_wavelengths": 2.09, "electronic_permittivity": 4.36, "refractive_index_at_589_nm": 2.16, "refractive_index_at_589_nm_by_polarisation": {"at 48° from a": 2.12, "at 22° from c": 2.15, "at 42° from b": 2.2}, "birefringence_at_long_wavelengths": 0.067, "birefringence_at_589_nm": 0.077, "abbe_number": 22, "onset_of_direct_absorption_at_1_per_μm_eV": 4.12, "onset_above_band_gap_eV": 0.1, "onset_of_direct_absorption_at_10_per_μm_eV": 4.38, "direct_absorption_at_589_nm_per_μm": 0, "efficiency_of_an_ideal_solar_cell_0.5_μm_thick_by_direct_absorption_percent": 0.0}, "structure": {"cell": {"a": 5.601, "b": 6.995, "c": 6.998, "alpha": 69.53, "beta": 66.89, "gamma": 84.25}, "sites": [["Ca", "2i", 0.115, 0.1258, 0.1862], ["Bi", "2i", 0.441, 0.2473, 0.4889], ["V", "2i", 0.2166, 0.6612, 0.123], ["O", "2i", 0.0422, 0.1852, 0.8036], ["O", "2i", 0.1641, 0.41, 0.2921], ["O", "2i", 0.2502, 0.68, 0.862], ["O", "2i", 0.2829, 0.0014, 0.4618], ["O", "2i", 0.479, 0.7626, 0.1175]], "relaxed_in": "r²SCAN", "starting_structure": "a calculated one from the Open Quantum Materials Database"}, "ground_state": {"method": "r²SCAN", "program": "dft", "energy_above_hull_meV_per_atom": 10, "magnetic_order": "none"}, "notes_on_the_results": {"notes": ["Every transition is moved up by 0.88 eV, which makes the least direct gap 4.07 eV, as in HSE06. The band gap in HSE06 is 4.02 eV, and without phonons nothing is absorbed between the two.", "The transition across r²SCAN's least direct gap, at the zone-boundary point k = (0.5, 0, 0), is forbidden or nearly so: its Kane energy 2|p|²/m is under 0.01 eV. The first transition at that point whose mean Kane energy is 1 eV or more lies 1.41 eV higher.", "Some polarisation reaches 1 per μm at 4.09 eV, and at 4.34 eV all of them do, a spread of 0.25 eV. The first polarisation lies at 53° from a and the last at 42° from a, 72° apart.", "Up to 11 eV, the mean ε₂, smoothed by 0.1 eV, has peaks of 1.9 at 4.7 eV and 6.7 at 7.5 eV.", "Spin–orbit coupling, which is left out, narrows the least direct gap by 0.13 eV, and may move the onsets by as much.", "The remaining notes are on the crystal's structure and ground state.", "The crystal lies 10 meV per atom above another structure of this formula, a measured one (COD 2002619) in space group Pbca.", "Without spin–orbit coupling, a wide gap in r²SCAN of an oxide of Bi is typically within about 10% of the measured edge of absorption."]}, "run_times": {"this_property": ["HSE06 single point with band energies (16 atoms, 36 k-points, bands at 7 k-points): 21 s on 16 vCPUs (AMD EPYC).", "r²SCAN single point with independent-particle optics (16 atoms, 80 k-points, 138 bands, k·p interpolation between the k-points): 1.8 min on 4 vCPUs (AMD EPYC).", "r²SCAN single point with independent-particle optics (16 atoms, 80 k-points, 1 k-point for the optics, 46 empty bands): 12 s on 16 vCPUs (AMD EPYC).", "Together these used 16 vCPU-minutes."]}}